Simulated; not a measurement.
{"formula": "AgGa2Al3", "space_group": "C2/m", "property": "electric field gradients and quadrupole couplings", "method": {"name": "r²SCAN", "program": "dft", "known_error": "In our tests on 74 crystals, 83 quadrupole couplings of various elements lay typically 10% from the measured ones, and within 25% four times in five, though small ones can be far off."}, "notes": ["The gradients are for atoms at rest. Vzz is the tensor's principal value of largest size. A coupling is the size of eQVzz/h, for the isotope's tabulated quadrupole moment Q (Stone, IAEA, INDC(NDS)-0833, 2021). A site's number counts its element's sites in the structure's order."], "caution": "Some of these results are doubtful; see the notes after them.", "structure": {"cell": {"a": 5.109, "b": 8.829, "c": 8.951, "beta": 100.93}, "sites": [["Ag", "4g", 0, 0.3337, 0], ["Ga", "2a", 0, 0, 0], ["Ga", "2d", 0, 0.5, 0.5], ["Ga", "4h", 0, 0.167, 0.5], ["Al", "4i", 0.2508, 0, 0.7471], ["Al", "8j", 0.2488, 0.3323, 0.7479]], "relaxed_in": "r²SCAN", "starting_structure": "a calculated one from the Alexandria database"}, "values": {"sites": {"Ag": {"Vzz_1e21_V_per_m2": -3.39, "asymmetry": 0.14}, "Ga1": {"Vzz_1e21_V_per_m2": -4.96, "asymmetry": 0.02, "isotope": "69Ga", "quadrupole_coupling_size_MHz": 20.5, "highest_NQR_line_MHz": 10.3}, "Ga2": {"Vzz_1e21_V_per_m2": -5.41, "asymmetry": 0.07, "isotope": "69Ga", "quadrupole_coupling_size_MHz": 22.4, "highest_NQR_line_MHz": 11.2}, "Ga3": {"Vzz_1e21_V_per_m2": -5.43, "asymmetry": 0.04, "isotope": "69Ga", "quadrupole_coupling_size_MHz": 22.5, "highest_NQR_line_MHz": 11.2}, "Al1": {"Vzz_1e21_V_per_m2": 0.36, "asymmetry": 0.72, "Vzz_axis": "at 25° to its shortest bond (to Ga)", "isotope": "27Al", "quadrupole_coupling_size_MHz": 1.28, "highest_NQR_line_MHz": 0.356}, "Al2": {"Vzz_1e21_V_per_m2": 0.34, "asymmetry": 0.94, "Vzz_axis": "at 28° to its shortest bond (to Ga)", "isotope": "27Al", "quadrupole_coupling_size_MHz": 1.22, "highest_NQR_line_MHz": 0.326}}}, "ground_state": {"method": "r²SCAN", "program": "dft", "energy_above_hull_meV_per_atom": 77, "magnetic_order": "none"}, "notes_on_the_results": {"notes": ["At Al1, a coarser mesh of k-points changes the gradient by 12%.", "At Al2, a coarser mesh of k-points changes the gradient by 8%.", "By Löwdin's projections, Al1's p orbital along the axis of Vzz holds 0.63 electrons, and the two across it 0.71 each on average; Al2's p orbital along the axis of Vzz holds 0.63 electrons, and the two across it 0.71 each on average. These counts move charge from anions to cations, so they compare only between sites with like neighbours, and to about 0.03 electron. In our tests an imbalance of under 0.2 electron followed the gradient poorly.", "At Ag, Ga1, Ga2 and Ga3, a coarser mesh of k-points may change the gradient by up to a quarter, or by 0.04 × 10²¹ V/m² where it is small.", "Where the asymmetry is near 1, Vzz's sign and axis say little."]}, "run_times": {"this_property": ["r²SCAN single point with electric field gradients, 2 runs (12 atoms): 11 s (480 k-points) and 16 s (1,008 k-points) on 16 vCPUs (AMD EPYC).", "r²SCAN single point (12 atoms, 480 k-points): 16 s on 16 vCPUs (AMD EPYC).", "Together these used 11 vCPU-minutes."]}}